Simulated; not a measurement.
{"what": "Modifying a surface, as before an etch: added H, on bare NiAl(110)", "coverage": "12 H atoms in the cell, which is 13.0 per nm², or 3/2 for each (1×1) cell of the unreconstructed face", "series": "The coverage changes, through 1, 4, 8, 12, 16 and 24 in the cell.", "method": "Plane-wave PAW DFT in our DFT code, with a smooth cutoff centred on 570 eV, a Γ-centred 3×3 mesh, a dipole correction, and Gaussian smearing of 0.2 eV, extrapolated to zero. Slabs and gases were relaxed in r²SCAN+rVV10. RPBE and rev-vdW-DF2 are single points on the r²SCAN+rVV10 structures and lattice, and of those only rev-vdW-DF2 has dispersion. The cell keeps the untreated lattice, so a modified layer can be strained. Energies have no zero-point, thermal or spin–orbit terms, and none is a barrier. Each slab's energy had a search for lower electronic states, spin-polarised ones included. Each gas is the lowest of a few shapes, in each functional's own lowest spin, which needn't be the measured ground state.", "starting_surface": "Al₃₂Ni₃₂, over 92.4 Å². The slab was cut from the bulk crystal, with 4 atomic layers. The lowest 2 are held at the bulk's places.", "search": "Basin hopping with short anneals, on the learned potentials PET-MAD-XS and PET-MAD-S (1.6), which have no spin, tried 17,518 structures, with the added atoms on the surface, in its bonds and beneath it. The lowest structures with other added elements were also tried here, first on a learned potential. The surface's own atoms could move, but none was added or lost. A structure didn't count if a molecule had come off (but for a hydride that hydrogen bonds hold), if two like added atoms had bonded, if one lay among the held atoms, or if it stood over 6 Å above the starting top. DFT calculated 16 of them and relaxed 12, with PET-MAD-S choosing the optimiser's steps. DFT ranked them without spin, apart from the few that had a search for lower states. The lowest in this cell needn't be the real surface's form, nor one that it can reach.", "known_errors": "This kind's check against measurements passed for structures, and missed for energies and levels. In r²SCAN+rVV10, 25 bond lengths of adatoms on metals, Si and Ge were off by a mean 1.3% (0.03 Å), and the commonest site was right in all 30 layers, though for I on Ni(100) the lowest structure was a rebuilt one, and not the measured overlayer. It overbound H, O, Cl and I on metals by a mean 12% of the bond to the free atom (0.41 eV in 14 cases, against a mark of 8%), and by 28% in the four with a halogen. On those 14, rev-vdW-DF2 erred by 12% and RPBE by 5%. They take the lowest calculated coverage, which can be below the measured one. In r²SCAN+rVV10, eight changes of a work function, ionisation energy or electron affinity were off by a mean 38% (0.51 eV, against a mark of 25%), and 11 of 12 measured signs were right. The largest error was 87% (2.6 eV), for O on diamond, where the search found a rebuilt layer that the real surface needn't have. Against nine measured enthalpies of reactions among main-group gases, the bare electronic energies were off by a mean 2% (0.16 eV) in r²SCAN+rVV10, 8% in RPBE, 5% in rev-vdW-DF2 and 2% in HSE06. Against four of tungsten's fluorides, which also lack spin–orbit coupling, r²SCAN+rVV10 overbound by a mean 7% (0.9 eV). Removal energies haven't been checked against measurements, and aren't etch rates. They can jump by several eV between coverages, with how well the hole heals. Of about 1,600 whose remaining atoms another calculation also reached, a fifth were over 10% lower with the rest in its lowest known form. RPBE's removal energies can be far below the others'. In one test each on Si, TiN and HfO₂, relaxing the slabs in RPBE at its own volume raised them by 1, 5 and 19% (up to 0.65 eV), which closed under a fifth of that difference. A second search, twice as hard and from another seed, ended over 0.05 eV a cell above or below the first in 3 of 78 plain overlayers, and in 33 of 76 rebuilt layers. Those 33 differed by a median 3% of the mean reaction energy (0.04 eV), and four by over 10%. On the same structures and one k-point, VASP differed from our DFT code by a mean 0.7% in both 173 reaction energies (0.01 eV) and 100 removal energies (0.03 eV).", "lowest_structure_in_r²SCAN+rVV10": "The added atoms lie on the surface, and break none of its back bonds.", "reaction_energies_eV (negative is downhill)": [{"reaction": "1/2 H₂(g) → H(surface)", "mean_from_the_starting_surface": {"r²SCAN+rVV10": -0.28, "RPBE": -0.04, "rev-vdW-DF2": -0.16}, "methods_on_its_sign": "they agree", "mean_from_8_to_12_in_the_cell": {"r²SCAN+rVV10": -0.09, "RPBE": 0.12, "rev-vdW-DF2": -0.02}}, {"reaction": "H(g) → H(surface)", "mean_from_the_starting_surface": {"r²SCAN+rVV10": -2.61, "RPBE": -2.32, "rev-vdW-DF2": -2.59}, "methods_on_its_sign": "they agree"}], "taking_off_an_atom": {"about": "The energy to take one atom of the surface into the gas, alone or with ligands from within 5 Å. PET-MAD-S ranked up to 12 unlike atoms that have enough within that reach, mostly with only their own and the nearest others, and DFT relaxed what the easiest of those left behind. That had no further search, so each value is an upper bound on its reaction's energy in this cell. A lone atom was taken from a modified site. Bonds and moves are net changes, since a like atom can drop into the hole. Only these products were tried.", "from_this_surface": [{"leaves_as": "Ni(g)", "its_unpaired_electrons_in_r²SCAN+rVV10": 2, "energy_eV": {"r²SCAN+rVV10": 5.57, "RPBE": 4.76, "rev-vdW-DF2": 5.57}, "methods_on_the_sign": "they agree", "bonds_cut": {"Al–Ni": 6, "Ni–Ni": 1, "Ni–H": 2}, "net_bonds_gained_by_the_rest": {"Al–H": 1, "Ni–H": 1}, "atoms_tried": 4, "largest_move_of_the_rest_Å": 1.01}, {"leaves_as": "AlH₃(g)", "its_unpaired_electrons_in_r²SCAN+rVV10": 0, "energy_eV": {"r²SCAN+rVV10": 3.64, "RPBE": 2.33, "rev-vdW-DF2": 2.98}, "methods_on_the_sign": "they agree", "bonds_cut": {"Al–Ni": 6, "Al–Al": 1, "Al–H": 4, "Ni–H": 3}, "net_bonds_gained_by_the_rest": {"Al–H": 1, "Ni–H": 1}, "its_ligands": "It had 3 of its 3 ligands, but by the net change it left 1 of those behind, and took 1 from other atoms.", "atoms_tried": 4, "largest_move_of_the_rest_Å": 1.28}], "from_the_starting_surface": [{"leaves_as": "Ni(g)", "its_unpaired_electrons_in_r²SCAN+rVV10": 2, "energy_eV": {"r²SCAN+rVV10": 5.87, "RPBE": 5.21, "rev-vdW-DF2": 5.91}, "methods_on_the_sign": "they agree", "bonds_cut": {"Al–Ni": 6}, "atoms_tried": 1, "largest_move_of_the_rest_Å": 0.11}]}, "the_modified_layer": {"about": "All in r²SCAN+rVV10, as means over each group. For the surface's own atoms, two numbers are the values before and after the modification. Bonds are judged by distance. A back bond joins two of the starting surface's atoms, other than H and terminal groups, and counts as broken once it's 25% longer or another atom has gone into it. ICOHP (more negative for a stronger covalent bond, and not a bond energy) and the bond order ICOBI come from our DFT code's own, still provisional projection, and compare only between bonds of the same elements. Bader's charges are left out where their basins are in doubt. Löwdin's depend on the projection, and show only trends.", "added_atoms": [{"atoms": "4 H, bonded to 1 Al and 1 Ni", "height_over_those_Å": 1.12, "Bader_charge_e": -0.55, "Löwdin_charge_e": -0.17, "H–Ni": {"length_Å": 1.573, "ICOHP_eV": -1.68, "ICOBI": 0.23}, "H–Al": {"length_Å": 1.784, "range_Å": [1.76, 1.81], "ICOHP_eV": -3.34, "ICOBI": 0.45}}, {"atoms": "4 H, bonded to 1 Al and 2 Ni", "height_over_those_Å": 0.95, "Bader_charge_e": -0.43, "Löwdin_charge_e": -0.14, "H–Ni": {"length_Å": 1.675, "ICOHP_eV": -1.33, "ICOBI": 0.17}, "H–Al": {"length_Å": 1.98, "ICOHP_eV": -2.34, "ICOBI": 0.32}}, {"atoms": "2 H, bonded to 1 Al and 2 Ni", "height_over_those_Å": 0.88, "Bader_charge_e": -0.46, "Löwdin_charge_e": -0.16, "H–Ni": {"length_Å": 1.673, "ICOHP_eV": -1.35, "ICOBI": 0.17}, "H–Al": {"length_Å": 1.913, "ICOHP_eV": -2.68, "ICOBI": 0.35}}, {"atoms": "2 H, bonded to 2 Al and 1 Ni", "height_over_those_Å": 1.06, "Bader_charge_e": -0.63, "Löwdin_charge_e": -0.14, "H–Al": {"length_Å": 1.961, "ICOHP_eV": -2.02, "ICOBI": 0.26}, "H–Ni": {"length_Å": 1.577, "ICOHP_eV": -1.52, "ICOBI": 0.21}}], "lowest_and_highest_added_atom_over_the_starting_top_Å": [0.84, 1.19], "mean_distance_to_the_nearest_like_added_atom_Å": {"H": 2.32}, "the_surface's_atoms": [{"atoms": "4 Al, bonded to 1 H of the added atoms", "rise_Å": -0.04, "Bader_charge_e": [1.51, 1.84], "change_of_Löwdin_charge_e": 0.12, "back_bonds_an_atom": {"before": 6.0, "kept": 6.0}, "kept_back_bonds": {"to": "Ni", "length_Å": [2.508, 2.48], "ICOHP_eV": [-1.42, -1.29], "ICOBI": [0.242, 0.211]}}, {"atoms": "2 Al, bonded to 2 H of the added atoms", "rise_Å": -0.1, "Bader_charge_e": [1.51, 1.95], "change_of_Löwdin_charge_e": 0.14, "back_bonds_an_atom": {"before": 6.0, "kept": 6.0}, "kept_back_bonds": {"to": "Ni", "length_Å": [2.508, 2.459], "ICOHP_eV": [-1.42, -1.28], "ICOBI": [0.242, 0.206]}}, {"atoms": "2 Al, bonded to 3 H of the added atoms", "rise_Å": 0.0, "Bader_charge_e": [1.51, 2.11], "change_of_Löwdin_charge_e": 0.3, "back_bonds_an_atom": {"before": 6.0, "kept": 6.0, "new": {"Al": 1.0}}, "kept_back_bonds": {"to": "Ni", "length_Å": [2.508, 2.53], "ICOHP_eV": [-1.42, -1.1], "ICOBI": [0.242, 0.18]}}, {"atoms": "6 Ni, bonded to 2 H of the added atoms", "rise_Å": 0.08, "Bader_charge_e": [-1.81, -1.26], "change_of_Löwdin_charge_e": 0.04, "back_bonds_an_atom": {"before": 6.0, "kept": 6.0, "new": {"Ni": 1.0}}, "kept_back_bonds": {"to": "Al", "length_Å": [2.448, 2.485], "ICOHP_eV": [-1.56, -1.29], "ICOBI": [0.263, 0.205]}}, {"atoms": "2 Ni, bonded to 3 H of the added atoms", "rise_Å": 0.36, "Bader_charge_e": [-1.8, -0.74], "change_of_Löwdin_charge_e": 0.1, "back_bonds_an_atom": {"before": 6.0, "kept": 6.0, "new": {"Ni": 1.0}}, "kept_back_bonds": {"to": "Al", "length_Å": [2.448, 2.541], "ICOHP_eV": [-1.56, -1.1], "ICOBI": [0.263, 0.186]}}], "broken_back_bonds_in_the_cell": 0}, "levels_eV": {"work_function_before_and_after": {"r²SCAN+rVV10": [4.87, 4.49], "RPBE": [4.62, 4.31], "rev-vdW-DF2": [4.89, 4.6]}, "its_change": {"r²SCAN+rVV10": -0.38, "RPBE": -0.31, "rev-vdW-DF2": -0.28}}, "other_structures": {"others_that_r²SCAN+rVV10_relaxed_to_within_0.01_to_0.2_eV_a_cell": 7, "some_with_other_sites_or_bonds (which needn't be the next lowest)": [{"r²SCAN+rVV10_energy_above_this_one_eV_a_cell": 0.11, "added_atoms": "6 H bonded to 1 Al and 2 Ni; 4 H bonded to 1 Al and 1 Ni; 1 H bonded to 1 Ni; 1 H bonded to 2 Al and 1 Ni. Broken bonds of the surface's own: 0."}]}, "structure": {"about": "Relaxed in r²SCAN+rVV10, in Cartesian Å, and without its 32 deepest atoms.", "cell": [[11.43, 0.0, 0.0], [-5.715, 8.082, 0.0], [0.0, 0.0, 26.0]], "added": ["H 3.37 5.03 9.32", "H 6.23 0.99 9.32", "H -0.15 6.95 9.22", "H 2.70 2.91 9.22", "H 2.39 7.34 9.21", "H 5.25 3.30 9.21", "H 1.08 4.65 9.03", "H 3.94 0.61 9.02", "H 7.29 4.32 8.98", "H 10.15 0.28 8.98", "H -1.44 4.36 8.98", "H 1.42 0.32 8.98"], "others": ["Ni 2.51 4.18 8.30", "Ni 5.36 0.14 8.30", "Al 1.35 6.32 8.14", "Al 4.21 2.28 8.14", "Al 4.33 5.90 8.13", "Al 7.18 1.86 8.13", "Al -4.25 6.06 8.06", "Al -1.40 2.01 8.06", "Ni -5.65 8.05 8.04", "Ni -2.79 4.01 8.04", "Al -1.48 6.12 8.04", "Al 1.38 2.08 8.04", "Ni 5.98 3.98 8.02", "Ni 3.12 8.03 8.02", "Ni -0.11 4.08 7.99", "Ni 2.75 0.03 7.99", "Ni 5.70 2.03 6.10", "Ni 2.84 6.07 6.10", "Ni 5.71 6.03 6.10", "Ni 8.57 1.98 6.10", "Al 7.13 0.01 6.08", "Al 4.27 4.05 6.08", "Al 1.43 4.07 6.05", "Al 4.29 0.03 6.05", "Ni 2.86 2.03 6.04", "Ni 0.00 6.07 6.04", "Ni -2.85 6.09 6.03", "Ni 0.01 2.05 6.03", "Al 7.18 4.03 5.99", "Al 4.32 8.07 5.99", "Al 1.42 0.01 5.99", "Al -1.44 4.05 5.99"]}, "run_times": ["r²SCAN+rVV10 relaxation of the starting surface in our DFT code, with other functionals' single points (64 atoms): 1,199 s on 16 vCPUs (AMD EPYC).", "r²SCAN+rVV10 relaxations of a gas in our DFT code, with other functionals' single points, 4 runs (1 to 4 atoms): 29 to 468 s each on 8 vCPUs (AMD EPYC).", "relaxations with the treatment undone, on the learned potential PET-MAD-S (1.6): 16 s on 32 vCPUs (Intel Xeon).", "r²SCAN+rVV10 relaxations of the surfaces that products leave behind, in our DFT code, with other functionals' single points, 2 runs (63 to 75 atoms): 792 to 813 s each on 32 vCPUs (AMD EPYC, Intel Xeon).", "basin hopping on the learned potentials PET-MAD-XS and PET-MAD-S (1.6), 2 runs (76 atoms): 1,049 to 1,595 s each on 16 vCPUs (AMD EPYC).", "r²SCAN+rVV10 relaxations of a coverage's candidates in our DFT code, with other functionals' single points (76 atoms): 2,207 s on 32 vCPUs (Intel Xeon).", "relaxations with a learned potential, and not DFT (76 atoms): 2 s on one shared H100."]}